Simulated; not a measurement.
{"formula": "Nb2CrRh", "space_group": "P4/mmm", "property": "optical response and colour of a metal", "method": {"name": "r²SCAN", "program": "dft", "known_error": "In our tests on 21 metals, its reflectance near 633 nm missed the measured one by 4 percentage points in the median, but by 19 to 28 in copper, TiN and AuAl₂, and in an earlier test by 38 in VN."}, "notes": ["The spectrum is that of independent particles, without local fields or spin–orbit coupling. The free electrons' damping isn't calculated, but taken as 0.1 eV. The transitions between bands are smeared by 0.1 eV, and their lifetimes, which would smooth peaks and dips, are left out.", "A reflectance is a flat surface's at normal incidence, and the colour is that of its mirror reflection in daylight. They and ε are means over polarisations. The film is free-standing and has that mean ε, and the sunlight is AM1.5G. The sphere is far smaller than the wavelength, and a value for a range is a mean over photon energy. The dip is the lowest clear local minimum from 390 to 750 nm, and its place is only rough.", "The lowest plasmon is taken as the first energy at which ε₁ rises through zero with an ε₂ under 2, or under 5 if that zero is sharp. The strongest peak of energy loss can lie far higher. Over 8 eV ε₁ often grazes zero, so the plasmon can be many eV wide, and another zero could have counted. Its energy hasn't been tested against measurement.", "The remaining notes are on the crystal's structure and ground state.", "r²SCAN puts the magnetic metals Cr, Fe and Co too low in energy beside many of their compounds, so one that has been made can seem unstable, most of all where that element is among its competing phases."], "values": {"unscreened_plasma_energy_of_free_electrons_eV": 4.81, "least_unscreened_plasma_energy_over_polarisations_eV": 4.31, "polarisation_of_plasmon_and_onset": "across c", "lowest_plasmon_eV": 10.99, "interband_onset_eV": null, "reflectance_percent": {"450 nm": 55, "550 nm": 61, "633 nm": 65, "650 nm": 64}, "permittivity_at_633_nm": {"ε1": -2.6, "ε2": 38}, "dip_in_reflectance": {"wavelength_nm": 430, "reflectance_percent": 54}, "interband_ε2": {"0.5 eV": 54, "0.75 eV": 59, "1 eV": 48, "1.25 eV": 43, "1.5 eV": 41, "2 eV": 35, "3 eV": 24, "5 eV": 15}, "plasmonic_quality_−ε1/ε2_at_633_nm": 0.07, "colour_CIELAB": {"L*": 83, "a*": 0, "b*": 4, "C*": 4}, "sunlight_absorbed_by_an_opaque_piece_percent": 37, "daylight_through_a_10_nm_film_percent": 13, "width_of_hyperbolic_range_eV": 0.0, "absorption_of_a_small_sphere_in_water_um2_per_um3": {"400 to 700 nm": 9.6, "700 to 1350 nm": 3.1}, "mean_interband_ε2_from_800_to_2500_nm": 49}, "structure": {"cell": {"a": 3.112, "c": 6.307}, "sites": [["Nb", "2g", 0, 0, 0.2341], ["Cr", "1c", 0.5, 0.5, 0], ["Rh", "1d", 0.5, 0.5, 0.5]], "relaxed_in": "r²SCAN", "starting_structure": "a calculated one from the Alexandria database"}, "ground_state": {"method": "r²SCAN", "program": "dft", "energy_above_hull_meV_per_atom": 122, "magnetic_order": "none"}, "notes_on_the_results": {"notes": ["The free electrons' plasma energy is 4.81 eV (5.0 across c and 4.3 along c). The plasmon is given for light polarised across c, where the crystal conducts best. That polarisation's ε₁ first rises through zero at 1.37 eV, but with an ε₂ of 39 that is too damped to count as a plasmon. The lowest zero that is sharp, or has little loss, is the plasmon at 10.99 eV.", "For light polarised across c, the ε₂ of the transitions between bands is already over 1 at 0.3 eV, the lowest energy that is looked at, so no onset is given. A clear window, in which it stays under 1 just above the plasmon, is looked for only where the plasmon lies under 5 eV.", "At 633 nm, by axis, ε is −4.4 + 36i across c and 0.99 + 42i along c.", "The absorption of a small sphere of it in water has no strong, clear peak between 0.5 and 5 eV, but rises to 33 μm² per μm³ by 5 eV. The sphere's plasmon needs ε₁ near −3.5 and a small ε₂.", "From 0.63 eV to 1.36 eV, ε₁ is negative for one polarisation and positive for another, and that is the widest of several such stretches. But to count as hyperbolic it has to be larger in size than ε₂ in both, and no such range is 0.05 eV wide. Within that stretch it comes nearest at 0.96 eV, where ε is −11 + 59i across c and 20 + 39i along c."]}, "run_times": {"this_property": ["r²SCAN single point with independent-particle optics (4 atoms, 968 k-points, 484-point k-mesh for the optics, 70 bands, k·p interpolation between the k-points): 38 s on 4 vCPUs (Intel Xeon)."]}}